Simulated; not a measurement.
{"material": "amorphous Ta₅₉Sc₂₃Ti₁₃La₅ oxide", "family": "amorphous high-κ oxides", "design": {"base": "Ta", "second": "La", "second_percent": 5, "third": "Ti", "third_percent": 13, "fourth": "Sc", "fourth_percent": 23, "nitrogen": 0}, "nominal_atomic_percent": {"La": 1.58, "O": 68.3, "Sc": 7.29, "Ta": 18.7, "Ti": 4.12}, "method": "One cell of this glass, which learned potentials quenched from the melt and DFT then relaxed. One cell's values scatter about the glass's. Springs kept the hot anions from pairing. So fast a quench leaves more disorder than a real glass has, and the composition may really crystallise or unmix. VASP then calculated the cells in r²SCAN+rVV10 at one k-point, without spin. A learned potential proposes how the ions follow a strain or a field, and directions in which it slides are pinned. That can leave one cell's modulus a fifth too high. The moduli are Voigt's averages, an upper bound. Neighbours are counted within 1.32 times the cation's usual distance to its three nearest anions, and their means are over the cations. The mean bond length averages each kind of bond's median. The formation energy is from the elements' crystals and molecules, with no correction. The electrons' responses are plain r²SCAN's. The spectrum is of independent electrons on a finer mesh, with the empty bands raised by HSE06's shift. Tauc's line is fitted where α is 30,000 to 200,000 per cm, and no gap is given where it ends well below the cells' lowest transitions. The index is at 633 nm, from ε∞ in a finite field, with that spectrum's dispersion.", "check_against_measurements": {"summary": "Against measurements on dense films and bulk glasses of oxides and oxynitrides, this method's mean error, and its root-mean-square error in a change, were: density 1% low and 5% (45 cases); Young's modulus 18% low and 21% (29 cases); index 1% high and 3% (34 cases); dielectric constant κ 3% low and 37% (76 cases); Tauc gap 13% low and 23% (31 cases, and 1 with no value). Over amorphous materials of all sorts, they were 1% high and 2% for 50 bond lengths, and 1% high and 13% for 53 coordination numbers. No formation energy or thermal conductivity was compared.", "properties": {"density": {"bar": "met", "least_change_taken_as_resolved": "12%"}, "Young's modulus": {"bar": "missed, with an error in a change of 21% (23% among films), against a bar of 11% and 64% for predicting no change", "least_change_taken_as_resolved": "26%"}, "refractive index": {"bar": "missed, with an error in a change of 4.1% among films, against a bar of 3.5% and 19% for predicting no change", "least_change_taken_as_resolved": "7%"}, "dielectric constant κ": {"bar": "missed, with an error in a change of 37% (45% among films), against a bar of 15% and 90% for predicting no change", "least_change_taken_as_resolved": "57%"}, "Tauc gap": {"bar": "missed, with an error in a change of 23%, against a bar of 9% and 39% for predicting no change", "least_change_taken_as_resolved": "26%"}, "mean bond length": {"bar": "missed, with an error in a change of 2.7% among films, against a bar of 2% and 22% for predicting no change", "least_change_taken_as_resolved": "4%"}, "mean coordination number": {"bar": "missed, with an error in a change of 13% (15% among films), against a bar of 10% and 69% for predicting no change", "least_change_taken_as_resolved": "17%"}}}, "atoms_in_the_cell": {"La": 2, "O": 69, "Sc": 7, "Ta": 19, "Ti": 4}, "density_g_per_cm3": 6.641, "youngs_modulus_gpa": 105.997, "mean_coordination": 5.75, "mean_bond_length_angstrom": 2.035, "formation_energy_ev_per_atom": -3.271, "static_dielectric_constant": 20.595, "refractive_index": 2.133, "tauc_gap_ev": 4.565, "bulk_modulus_gpa": 100.04, "shear_modulus_gpa": 40.047, "electronic_dielectric_constant": 4.371, "hse06_gap_between_levels_at_gamma_ev": 4.336, "failures": [], "structure_from_the_learned_potential": {"cubic_cell_side_angstrom": 11.027, "positions_angstrom": {"La": [[1.019, 4.545, 9.479], [3.192, 6.887, 3.585]], "O": [[5.466, 5.669, 8.041], [3.784, 10.42, 7.865], [0.982, 2.647, 8.059], [6.808, 5.056, 10.906], [8.392, 6.831, 0.492], [7.457, 4.388, 6.855], [5.099, 7.72, 4.373], [10.769, 8.517, 11.012], [1.094, 9.904, 8.57], [4.513, 7.73, 1.53], [9.701, 3.433, 7.12], [1.218, 6.882, 4.74], [2.274, 7.954, 7.014], [2.325, 6.906, 9.6], [7.197, 8.168, 2.324], [10.147, 5.719, 10.018], [0.043, 9.144, 6.035], [4.829, 2.948, 0.155], [10.559, 0.71, 7.233], [9.966, 9.532, 2.572], [5.452, 0.176, 10.734], [7.377, 1.991, 0.676], [7.524, 1.602, 6.617], [1.264, 5.641, 7.38], [1.752, 3.314, 5.681], [2.594, 1.067, 9.642], [8.326, 10.559, 0.637], [7.781, 6.984, 8.879], [6.845, 7.481, 6.269], [8.005, 3.225, 4.514], [1.736, 10.435, 3.932], [7.907, 0.83, 9.359], [9.854, 6.21, 6.038], [10.441, 7.73, 8.192], [6.35, 10.966, 2.292], [10.421, 3.705, 4.773], [7.74, 5.764, 4.415], [8.813, 9.351, 9.458], [10.789, 1.202, 4.787], [1.516, 10.853, 1.245], [5.624, 10.87, 5.535], [1.339, 2.326, 2.795], [4.401, 2.576, 6.648], [3.798, 5.049, 6.168], [5.718, 2.807, 2.693], [1.881, 0.609, 6.498], [3.101, 9.132, 10.504], [8.412, 10.027, 6.689], [3.801, 0.901, 1.781], [6.439, 8.543, 10.833], [2.418, 5.723, 1.209], [7.591, 9.294, 4.389], [6.395, 9.471, 8.344], [3.448, 1.598, 4.373], [10.846, 4.567, 1.482], [4.441, 7.838, 8.29], [5.531, 4.069, 4.88], [6.087, 3.244, 8.652], [6.07, 5.781, 2.41], [9.936, 1.61, 1.598], [9.17, 3.092, 10.112], [10.727, 0.767, 10.025], [8.357, 0.543, 3.824], [2.951, 4.424, 3.371], [1.834, 8.096, 1.827], [8.326, 3.947, 2.178], [4.739, 6.216, 10.72], [1.877, 3.235, 0.232], [3.48, 4.464, 9.12]], "Sc": [[9.493, 2.293, 3.414], [3.378, 0.014, 0.019], [9.96, 9.724, 7.79], [8.924, 4.766, 0.402], [3.324, 6.128, 7.849], [4.02, 0.642, 6.283], [8.044, 2.589, 8.238]], "Ta": [[3.122, 7.246, 0.314], [3.429, 3.451, 4.922], [0.517, 7.102, 6.423], [7.951, 9.934, 2.534], [2.898, 8.98, 8.503], [1.029, 0.807, 8.714], [6.389, 6.901, 0.802], [9.12, 1.353, 11.002], [0.44, 9.297, 1.468], [5.169, 4.308, 10.013], [5.55, 4.161, 6.868], [1.524, 4.017, 1.794], [0.122, 2.481, 6.263], [5.739, 1.492, 1.323], [8.91, 4.662, 5.602], [7.464, 0.07, 5.552], [7.003, 10.162, 9.923], [9.37, 7.457, 9.802], [6.825, 4.241, 3.277]], "Ti": [[2.331, 0.846, 2.882], [6.331, 7.59, 7.923], [0.709, 10.727, 5.421], [6.809, 7.583, 4.368]]}}, "structure_relaxed_by_dft": {"cubic_cell_side_angstrom": 11.002, "positions_angstrom": {"La": [[1.021, 4.521, 9.48], [3.191, 6.849, 3.579]], "O": [[5.46, 5.65, 8.054], [3.764, 10.398, 7.837], [0.961, 2.645, 8.046], [6.797, 5.065, 10.872], [8.391, 6.826, 0.495], [7.44, 4.393, 6.852], [5.083, 7.693, 4.386], [10.76, 8.51, 10.991], [1.093, 9.874, 8.53], [4.507, 7.738, 1.53], [9.685, 3.444, 7.09], [1.211, 6.849, 4.72], [2.264, 7.92, 6.996], [2.315, 6.902, 9.578], [7.181, 8.122, 2.335], [10.128, 5.705, 9.989], [0.031, 9.117, 6.017], [4.822, 2.952, 0.183], [10.526, 0.714, 7.216], [9.943, 9.514, 2.592], [5.445, 0.193, 10.694], [7.376, 1.984, 0.682], [7.483, 1.615, 6.606], [1.246, 5.615, 7.366], [1.774, 3.3, 5.655], [2.607, 1.085, 9.607], [8.318, 10.529, 0.633], [7.775, 6.964, 8.857], [6.844, 7.453, 6.269], [7.997, 3.217, 4.513], [1.692, 10.397, 3.896], [7.904, 0.833, 9.331], [9.805, 6.233, 6.001], [10.429, 7.724, 8.177], [6.329, 10.917, 2.267], [10.42, 3.717, 4.748], [7.705, 5.75, 4.393], [8.788, 9.332, 9.44], [10.733, 1.201, 4.777], [1.521, 10.85, 1.229], [5.603, 10.827, 5.507], [1.321, 2.31, 2.811], [4.398, 2.551, 6.628], [3.798, 5.026, 6.152], [5.713, 2.766, 2.724], [1.849, 0.626, 6.465], [3.099, 9.121, 10.481], [8.392, 10.014, 6.668], [3.799, 0.898, 1.775], [6.42, 8.521, 10.798], [2.39, 5.713, 1.211], [7.564, 9.278, 4.383], [6.374, 9.461, 8.315], [3.446, 1.568, 4.358], [10.815, 4.55, 1.468], [4.431, 7.817, 8.269], [5.525, 4.055, 4.878], [6.076, 3.224, 8.648], [6.005, 5.743, 2.395], [9.938, 1.593, 1.601], [9.167, 3.085, 10.088], [10.714, 0.741, 9.999], [8.324, 0.551, 3.801], [2.959, 4.394, 3.349], [1.838, 8.091, 1.831], [8.306, 3.936, 2.169], [4.709, 6.204, 10.713], [1.894, 3.199, 0.25], [3.472, 4.45, 9.092]], "Sc": [[9.483, 2.305, 3.394], [3.371, 0.032, 0.011], [9.932, 9.721, 7.778], [8.913, 4.763, 0.393], [3.308, 6.116, 7.818], [4.004, 0.622, 6.258], [8.045, 2.598, 8.222]], "Ta": [[3.102, 7.248, 0.322], [3.465, 3.426, 4.899], [0.5, 7.083, 6.408], [7.936, 9.907, 2.536], [2.879, 8.952, 8.487], [1.041, 0.806, 8.681], [6.368, 6.896, 0.812], [9.11, 1.34, 10.98], [0.443, 9.3, 1.482], [5.16, 4.31, 10.0], [5.541, 4.14, 6.877], [1.522, 4.003, 1.8], [0.142, 2.488, 6.23], [5.725, 1.489, 1.322], [8.895, 4.651, 5.591], [7.441, 0.084, 5.532], [6.986, 10.157, 9.897], [9.362, 7.453, 9.795], [6.806, 4.235, 3.271]], "Ti": [[2.325, 0.843, 2.874], [6.322, 7.574, 7.924], [0.679, 10.694, 5.393], [6.796, 7.563, 4.385]]}}, "run_times": ["melt and quench on the learned potential PET-MAD-S 1.6 (with VASP's single points, to correct its pressure), 6 runs (98 to 101 atoms): 7,639 to 9,017 s each on 4 vCPUs (AMD EPYC, Intel Xeon).", "r²SCAN+rVV10 relaxation in VASP, 6 runs (98 to 101 atoms): 334 to 2,872 s each on 16 vCPUs (AMD EPYC, Intel Xeon).", "r²SCAN response to a field in VASP, 4 runs (98 to 101 atoms): 1,508 to 5,208 s each on 16 vCPUs (AMD EPYC, Intel Xeon).", "r²SCAN+rVV10 force constants in VASP, 4 runs (98 to 101 atoms): 597 to 825 s each on 16 vCPUs (AMD EPYC, Intel Xeon).", "r²SCAN+rVV10 elastic constants in VASP, 6 runs (98 to 101 atoms): 1,102 to 2,234 s each on 16 vCPUs (AMD EPYC, Intel Xeon).", "HSE06 levels in VASP, 4 runs (98 to 101 atoms): 223 to 438 s each on 16 vCPUs (AMD EPYC, Intel Xeon).", "r²SCAN optical spectrum in VASP, 4 runs (98 to 101 atoms): 1,031 to 1,161 s each on 16 vCPUs (AMD EPYC).", "r²SCAN response to a field in VASP (again, by damped steps, as the Born charges had missed their sum rule) (101 atoms): 2,046 s on 16 vCPUs (Intel Xeon)."]}